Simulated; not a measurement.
{"formula": "Sc3InS6", "space_group": "R3", "property": "point defect", "of": {"defect": "Zr on Sc's site", "site": ["Sc", "3a", 0, 0, 0.1958]}, "method": {"name": "HSE06 supercell at one k-point, with the atoms held where r²SCAN left them after a search in PBEsol, and corrected for its size", "program": "VASP 6.6.1, with our DFT code for the band gap and the permittivities, and pydefect 0.10.1 for the correction"}, "notes": ["Charges from +1 to −1 were calculated, in a supercell of 50 atoms whose images lie 9.5 Å apart. There, at one mean-value k-point, away from Γ, VASP relaxed twelve defect structures with PBEsol, and then, with r²SCAN, the best at each charge that the defect held. A relaxation stops, often at its first step in the second functional, once it is predicted to gain under 4 meV more in the first or 8 meV in the second, and that gain is counted. One that runs out of steps may have up to 50 meV left. The size correction (after Kumagai and Oba) uses a static permittivity of 20 to 23 by axis. Of three sites it is on the one that is lowest at a charge of +1, by 0.01 and 0.10 eV in PBEsol. Its other charges were started only there, and on another site its levels may differ.", "Only the nearest neighbours are listed, so longer bonds may be left out.", "The remaining notes are on the crystal's structure and ground state.", "The gap in r²SCAN is typically 20 to 30% too narrow, by our tests."], "caution": "Some of these results are doubtful; see the notes after them.", "structure": {"cell": {"a": 6.495, "c": 17.626}, "sites": [["Sc", "3a", 0, 0, 0], ["Sc", "3a", 0, 0, 0.1958], ["Sc", "3a", 0, 0, 0.5049], ["In", "3a", 0, 0, 0.7017], ["S", "9b", 0.0015, 0.69, 0.5972], ["S", "9b", 0.0107, 0.3102, 0.0975]], "relaxed_in": "r²SCAN", "starting_structure": "a calculated one from the Alexandria database"}, "values": {"host_band_gap_eV": 2.4, "stable_charges": [1, 0], "transition_levels": [{"charges": "+1/0", "above_valence_band_eV": null, "below_conduction_band_eV": null}]}, "ground_state": {"method": "r²SCAN", "program": "our DFT code", "energy_above_hull_meV_per_atom": 45, "magnetic_order": "none"}, "notes_on_the_results": {"notes": ["VASP then ran HSE06 on three of the defect's structures and on the perfect cell, with the atoms held. Those are the states that were stable in r²SCAN or might become so, with any other spin that lay lowest in PBEsol but that neither of the two could hold, and the hybrid hasn't tested any other charge. The valence-band top is the perfect cell's highest level, moved by r²SCAN's step from its k-point to the true top, and the gap of 2.4 eV is HSE06's by our DFT code.", "A carrier is widely spread in the hybrid. In so small a cell its exchange with itself and the size correction then make its level too deep, so that isn't settled.", "As the Fermi level rises through the gap, the defect's charge goes from +1 to 0. (+1/0) isn't settled, and came out 2.19 eV above the valence-band top and 0.21 eV below the conduction-band bottom. No negative state was found to be stable in the gap (though the crossing (0/−1) lies only 0.02 eV inside the conduction band).", "Counting from the valence-band top, the study from r²SCAN's energies, in the same gap, has (+1/0) at 2.33 eV.", "At a charge of +1, it has 6 S at 2.51 to 2.62 Å, where Sc had 6 S at 2.55 to 2.63 Å. At a charge of 0, with one unpaired electron and 36% of the atoms' spin on one Zr, it has 6 S at 2.53 to 2.63 Å, where Sc had 6 S at 2.55 to 2.63 Å.", "At a charge of 0 a carrier has a wide orbital, which in so small a cell gains up to 0.12 eV too much by exchange with itself, so it may be bound that much less.", "Where Zr has a partly filled d or f shell, its levels are less sure, since its structures and spins come from semilocal functionals, and a hybrid too can misplace such a shell. At a charge of −1 the extra electrons spread widely from each of the search's usual starting structures that settled in PBEsol, whose conduction band lies too low. So four distorted starting structures were relaxed again at a k-point where that band lies 0.23 eV higher. None gave a settled structure with those electrons localised in the gap. A DX centre isn't ruled out.", "HSE06 often makes so wide a gap too narrow, by a few tenths of an eV or, in the widest, by over 2 eV, so levels may lie further from one edge or both than is given, and one just inside the true gap may be missed."], "on_the_method": {"known_error": "Twenty donors' levels were 0.13 eV from measured ones on average, but the eight deeper than 0.1 eV were 0.3 off and the worst 1.2."}}, "run_times": {"this_property": ["Our DFT code, r²SCAN single point (10 atoms, 50 k-points): 7 s on 4 vCPUs (Intel Xeon 6975P-C).", "Our DFT code, HSE06 single point with band energies (10 atoms, 50 k-points, bands at 2 k-points): 57 s on 16 vCPUs (AMD EPYC).", "Our DFT code, r²SCAN single point with band energies (10 atoms, 98 k-points, bands at 4 k-points): 12 s on 4 vCPUs (Intel Xeon Platinum 8259CL).", "Our DFT code, r²SCAN DFPT Γ-point phonons, permittivity and Born charges with their ground state (10 atoms, 81 k-points, further k-points of its own for the field's response): 5 s on one H100 GPU.", "pydefect, finite-size charge corrections, 14 runs: 2 s each on 4 vCPUs (AMD EPYC), summing to 28 s.", "Its runs, timed or not, include those on the perfect crystal, and the semilocal search for the defect's structures."]}}